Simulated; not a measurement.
{"formula": "CaGa3Al4", "space_group": "P4/mmm", "property": "optical response and colour of a metal", "method": {"name": "r²SCAN", "program": "dft", "known_error": "In our tests on 21 metals, its reflectance near 633 nm missed the measured one by 4 percentage points in the median, but by 19 to 28 in copper, TiN and AuAl₂, and in an earlier test by 38 in VN."}, "notes": ["The spectrum is that of independent particles, without local fields or spin–orbit coupling. The free electrons' damping isn't calculated, but taken as 0.1 eV. The transitions between bands are smeared by 0.1 eV, and their lifetimes, which would smooth peaks and dips, are left out.", "A reflectance is a flat surface's at normal incidence, and the colour is that of its mirror reflection in daylight. They and ε are means over polarisations. The film is free-standing and has that mean ε, and the sunlight is AM1.5G. The sphere is far smaller than the wavelength, and a value for a range is a mean over photon energy. The dip is the lowest clear local minimum from 390 to 750 nm, and its place is only rough.", "The lowest plasmon is taken as the first energy at which ε₁ rises through zero with an ε₂ under 2, or under 5 if that zero is sharp. The strongest peak of energy loss can lie far higher. Over 8 eV ε₁ often grazes zero, so the plasmon can be many eV wide, and another zero could have counted. Its energy hasn't been tested against measurement."], "values": {"unscreened_plasma_energy_of_free_electrons_eV": 4.9, "least_unscreened_plasma_energy_over_polarisations_eV": 2.43, "polarisation_of_plasmon_and_onset": "across c", "lowest_plasmon_eV": 13.9, "interband_onset_eV": null, "reflectance_percent": {"450 nm": 71, "550 nm": 60, "633 nm": 65, "650 nm": 66}, "permittivity_at_633_nm": {"ε1": -3.1, "ε2": 31}, "dip_in_reflectance": {"wavelength_nm": 540, "reflectance_percent": 60}, "interband_ε2": {"0.5 eV": 31, "0.75 eV": 21, "1 eV": 28, "1.25 eV": 32, "1.5 eV": 42, "2 eV": 29, "3 eV": 25, "5 eV": 4.3}, "plasmonic_quality_−ε1/ε2_at_633_nm": 0.1, "colour_CIELAB": {"L*": 83, "a*": 5, "b*": -7, "C*": 8}, "sunlight_absorbed_by_an_opaque_piece_percent": 36, "daylight_through_a_10_nm_film_percent": 14, "width_of_hyperbolic_range_eV": 0.02, "absorption_of_a_small_sphere_in_water_um2_per_um3": {"400 to 700 nm": 7.6, "700 to 1350 nm": 2.7}, "mean_interband_ε2_from_800_to_2500_nm": 30}, "structure": {"cell": {"a": 4.428, "c": 7.952}, "sites": [["Ca", "1a", 0, 0, 0], ["Ga", "1b", 0, 0, 0.5], ["Ga", "2h", 0.5, 0.5, 0.1552], ["Al", "4i", 0, 0.5, 0.3249]], "relaxed_in": "r²SCAN", "starting_structure": "a calculated one from the Alexandria database"}, "ground_state": {"method": "r²SCAN", "program": "dft", "energy_above_hull_meV_per_atom": 58, "magnetic_order": "none"}, "notes_on_the_results": {"notes": ["The free electrons' plasma energy is 4.90 eV (5.8 across c and 2.4 along c). The plasmon is given for light polarised across c, where the crystal conducts best. That polarisation's ε₁ first rises through zero at 0.95 eV, but with an ε₂ of 36 that is too damped to count as a plasmon. The lowest zero that is sharp, or has little loss, is the plasmon at 13.90 eV.", "Up to 8 eV, the mean ε₂ of the transitions between bands has local peaks of 42 at 1.6 eV and 41 at 2.6 eV. For light polarised across c, the ε₂ of the transitions between bands is already over 1 at 0.3 eV, the lowest energy that is looked at, so no onset is given. A clear window, in which it stays under 1 just above the plasmon, is looked for only where the plasmon lies under 5 eV.", "At 633 nm, by axis, ε is −14 + 31i across c and 19 + 31i along c. Depending on the polarisation, it reflects 69% across c and 56% along c, a contrast of 14 points by the unrounded values.", "The absorption of a small sphere of it in water has no strong, clear peak between 0.5 and 5 eV, but rises to 53 μm² per μm³ by 5 eV. The sphere's plasmon needs ε₁ near −3.5 and a small ε₂.", "From 1.49 eV to 2.64 eV, ε₁ is negative for one polarisation and positive for another, and that is the widest of several such stretches. But to count as hyperbolic it has to be larger in size than ε₂ in both, and no such range is 0.05 eV wide. Within that stretch it comes nearest at 1.96 eV, where ε is −14 + 31i across c and 19 + 31i along c."]}, "run_times": {"this_property": ["r²SCAN single point with independent-particle optics (8 atoms, 384 k-points, 192-point k-mesh for the optics, 85 bands, k·p interpolation between the k-points): 35 s on 4 vCPUs (AMD EPYC)."]}}